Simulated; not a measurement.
{"formula": "FeRh2Ir", "space_group": "Cmmm", "property": "plasma frequency and Fermi velocity", "method": {"name": "r²SCAN", "program": "The DFT code and BoltzTraP2 26.3.1", "known_error": "In our tests on 28 metals, its plasma frequencies missed the measured ones by 13% in the median and were mostly too high, most of all in the magnets Fe and FeSn, at 1.7 and 2.6 times the measured."}, "notes": ["BoltzTraP2 interpolated the bands from 5517 irreducible k-points. The sums over the Fermi surface are at 300 K, without spin–orbit coupling. The plasma frequency is Drude's, unscreened. All electrons are taken to have one mean free path λ, which isn't calculated. Correlations that make electrons heavier are left out.", "These are the figures of the magnetic order that is given, and can change much with that order.", "The remaining notes are on the crystal's structure and ground state.", "r²SCAN puts the magnetic metals Cr, Fe and Co too low in energy beside many of their compounds, so one that has been made can seem unstable, most of all where that element is among its competing phases.", "r²SCAN can give a metal moments that are too large, or that the real one lacks, and can choose the wrong order."], "structure": {"cell": {"a": 5.374, "b": 7.503, "c": 2.695}, "sites": [["Fe", "2a", 0, 0, 0], ["Rh", "4f", 0.25, 0.25, 0.5], ["Ir", "2b", 0.5, 0, 0]], "relaxed_in": "r²SCAN", "starting_structure": "a calculated one from the Alexandria database"}, "values": {"plasma_frequency_eV": 6.07, "rms_fermi_velocity_1e5_m_per_s": 4.66, "resistivity_times_mean_free_path_1e-16_ohm_m2": 7.03, "lowest_plasma_frequency_eV": 5.25, "highest_plasma_frequency_eV": 7.38, "resistivity_times_mean_free_path_along_best_axis_1e-16_ohm_m2": 5.19, "resistivity_times_mean_free_path_along_worst_axis_1e-16_ohm_m2": 8.99}, "ground_state": {"method": "r²SCAN", "program": "dft", "energy_above_hull_meV_per_atom": 11, "magnetic_order": "antiferromagnetic"}, "notes_on_the_results": {"notes": ["The plasma frequency is 7.38 eV along c, 5.34 along a and 5.25 along b, with a root mean square of 6.07. On their own k-mesh, these sums have 0.88 states per eV and atom at the Fermi level.", "The resistivity times λ is 5.19 × 10⁻¹⁶ Ω m² along c, 8.17 along a and 8.99 along b, with a harmonic mean of 7.03."]}, "run_times": {"this_property": ["r²SCAN single point with band energies, 22 runs (8 atoms, 2,304 k-points, spin-polarised): from 24 s (bands at 513 k-points) to 71 s (bands at 552 k-points) on 16 vCPUs, summing to 19 min.", "BoltzTraP2, band interpolation and Boltzmann transport, 4 runs (8 atoms, 22 bands): from 14 s (815 irreducible k-points) to 40 s (2,052 irreducible k-points) on 4 vCPUs (AMD EPYC), summing to 88 s.", "BoltzTraP2, band interpolation and Boltzmann transport (8 atoms, 22 bands, 5,517 irreducible k-points): 2.2 min on 32 vCPUs (AMD EPYC).", "Together these used 6.2 vCPU-hours."]}}